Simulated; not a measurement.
{"formula": "Ba2Ag2ZnO2Se2", "space_group": "I4/mmm", "property": "point defect", "of": {"defect": "Se vacancy"}, "method": {"name": "r²SCAN supercell at one k-point, searched from several starting structures in PBEsol, corrected for its size, and set against HSE06's band edges", "program": "VASP 6.6.1, with our DFT code for the band edges and the permittivity, and pydefect 0.10.1 for the correction", "known_error": "Seven anion vacancies' levels were 0.6 eV from measured ones on average; formation energies were 0.5 eV off for Schottky and Frenkel pairs, nearly all in halides, and a like calculation of neutral oxygen vacancies was 0.8 eV off."}, "notes": ["Charges from +2 to 0 were calculated, in a supercell of 81 atoms whose images lie 12.7 Å apart. There, at one mean-value k-point, away from Γ, VASP relaxed six defect structures with PBEsol, and then, with r²SCAN, the best at each charge that the defect held. A relaxation stops, often at its first step in the second functional, once it is predicted to gain under 4 meV more in the first or 8 meV in the second, and that gain is counted. One that runs out of steps may have up to 50 meV left. The size correction (after Kumagai and Oba) uses a static permittivity of 18 to 24 by axis.", "The remaining notes are on the crystal's structure and ground state.", "r²SCAN puts Cu's and Ag's filled d levels too high, so such a compound's gap is typically 0.6 to 1.1 eV too narrow, and can close."], "caution": "Some of these results are doubtful; see the notes after them.", "values": {"stable_charges": null, "transition_levels": null, "formation_energy_with_fermi_level_at_valence_band_top_eV": null, "formation_energy_with_fermi_level_in_mid_gap_eV": null}, "structure": {"cell": {"a": 4.226, "c": 20.275}, "sites": [["Ag", "4d", 0, 0.5, 0.25], ["Ba", "4e", 0, 0, 0.4134], ["Zn", "2a", 0, 0, 0], ["O", "4c", 0, 0.5, 0], ["Se", "4e", 0, 0, 0.1621]], "relaxed_in": "r²SCAN", "starting_structure": "a calculated one from the Open Quantum Materials Database"}, "ground_state": {"method": "r²SCAN", "program": "our DFT code", "energy_above_hull_meV_per_atom": 42, "magnetic_order": "none"}, "notes_on_the_results": {"notes": ["The band edges are HSE06's, by our DFT code, 1.4 eV apart. Aligned by the mean electrostatic potential, HSE06's valence-band top lies 0.41 eV below r²SCAN's, and its conduction-band bottom 0.17 eV above r²SCAN's, whose gap is 0.84 eV with the supercell's settings. Unless it is said below, a deep level stays put while those edges move, so its depth changes by that edge's shift.", "The defect's levels aren't settled, since the perfect crystal itself gains by the distortion that the defect sets off.", "What follows is what came out all the same, and none of it is settled. Started from the distortion around one of the defect's states, the perfect supercell falls by 0.26 eV in PBEsol, and each state's energy may hold a gain of that kind. As the Fermi level rises through the gap, the defect's charge goes from +2 to +1, then 0. (+2/+1) lies 0.21 eV above the valence-band top and 1.22 eV below the conduction-band bottom. (+1/0) lies 0.93 eV above the valence-band top and 0.50 eV below the conduction-band bottom.", "At a charge of +2, its 4 nearest Ag (at first 2.76 Å away) move about 0.2 Å outwards, its nearest Zn (at first 3.29 Å away) moves about 0.15 Å outwards, and its 4 nearest Ba (at first 3.36 Å away) move about 0.05 Å outwards. At a charge of +1, with one unpaired electron, its 4 nearest Ag (at first 2.76 Å away) move about 0.15 Å inwards, its nearest Zn (at first 3.29 Å away) moves about 0.1 Å outwards, and its 4 nearest Ba (at first 3.36 Å away) move about 0.05 Å outwards. At a charge of 0, its 4 nearest Ag (at first 2.76 Å away) move about 0.25 Å inwards, its nearest Zn (at first 3.29 Å away) moves about 0.1 Å outwards, and its 4 nearest Ba (at first 3.36 Å away) move by under 0.05 Å on average.", "Formation energy, not settled: 1.37 eV with the Fermi level in mid-gap (0.45 eV at the valence-band top and 1.59 eV at the conduction-band bottom), under the conditions of growth that favour the defect most, with a chemical potential, counted from the element at 0 K, of −0.85 eV for Se, in equilibrium with solid BaSe from the Materials Project, solid ZnO from the Materials Project, solid BaSeO₃ from the Materials Project and solid BaZnO₂ from the Materials Project. Under the conditions that favour it least, it costs 0.37 eV more. These energies put the crystal 42 meV per atom above its competing phases of other formulas, so it is taken as level with them, which narrows the chemical potentials' range or fixes them.", "At a charge of 0 the defect can capture a hole from the valence-band top, which frees 0.93 eV. Its luminescence isn't settled, since its levels aren't, so these numbers are only for information. The atoms then move, by 6.8 amu^½ Å in mass-weighted distance, and give 0.72 eV to phonons, so the emission peaks at 0.20 eV. Of that relaxation, 0.17 eV is the correction for the cell's size, mostly for the ions' polarisation beyond it. The motion and its forces are only those within the cell. By the forces that set off that motion, the phonons' mean energy is 10 meV, and so the Huang–Rhys factor is 74. That makes the band 0.20 eV wide at half its height in the cold, and 0.46 eV at 300 K. The two states' parabolas cross 0.01 eV up, which is the classical barrier to capture without light. Any error in HSE06's gap passes into these energies.", "No run was made at a negative charge, since the search stops where PBEsol shows no level of the defect's own for more electrons, so such a state isn't ruled out. That near the valence-band top, and at so high a charge, (+2/+1) may not lie in the gap at all, given the error of the correction for the cell's size.", "The remaining notes are on the crystal's structure and ground state.", "Another structure of this formula, one from the Materials Project in space group Cmce, lies 21 meV per atom below the crystal."]}, "run_times": {"this_property": ["Our DFT code, r²SCAN single point (9 atoms, 64 k-points): 6 s on 4 vCPUs (Intel Xeon).", "Our DFT code, HSE06 single point with band energies (9 atoms, 147 k-points, bands at 2 k-points): 2.2 min on 16 vCPUs (Intel Xeon).", "Our DFT code, r²SCAN single point with band energies (9 atoms, 147 k-points, bands at 4 k-points): 14 s on 4 vCPUs (Intel Xeon).", "Our DFT code, r²SCAN DFPT Γ-point phonons, permittivity and Born charges with their ground state (9 atoms, 128 k-points, 576-point k-mesh for the density and further k-points of its own for the field's response): 2.1 min on 16 vCPUs (Intel Xeon).", "pydefect, finite-size charge corrections, 8 runs: 2 to 3 s each on 4 vCPUs, summing to 20 s.", "Its runs, timed or not, include those on the perfect crystal, and any on an element, but not those behind its hull of competing phases."]}}